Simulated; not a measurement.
{"formula": "Ag3PSe4", "space_group": "I-42m", "property": "large polarons", "method": {"name": "r²SCAN+rVV10, by Fröhlich's model and Feynman's solution of it, from the band masses, the Born charges and the vibrations at Γ, with the response to a field in r²SCAN", "program": "dft", "known_error": "In our tests on six simple semiconductors and halides, the electrons' coupling lay within 20% of the value that follows from measurements in five (listed by Devreese, arXiv:cond-mat/0004497) and was half of it in CuCl (whose measured phonon we took from memory), and holes, edges of d or f bands and compounds of Pb, Bi or Po weren't tested."}, "notes": ["Spin–orbit coupling is left out. Where an edge is made of the levels of Se, other than s levels, it can change that carrier's mass severalfold, and the other values change with the mass.", "Masses are in electron masses, at the polar phonons' energy from each band edge, and α is the Fröhlich coupling. The model leaves out short-range forces, which can trap a carrier whatever its α.", "Here k is in the reciprocal vectors of the cell that is given.", "The remaining notes are on the crystal's structure and ground state.", "r²SCAN+rVV10 puts Cu's and Ag's filled d levels too high, so such a compound's gap is typically 0.6 to 1.1 eV too narrow, and can close."], "caution": "Some of these results are doubtful; see the notes after them.", "values": {"electron_frohlich_coupling": null, "electron_polaron_binding_meV": null, "electron_polaron_mass_m_e": null, "hole_frohlich_coupling": null, "hole_polaron_binding_meV": null, "hole_polaron_mass_m_e": null, "mean_longitudinal_polar_phonon_meV": null}, "structure": {"cell": {"a": 5.931, "c": 11.221}, "sites": [["Ag", "2a", 0, 0, 0], ["Ag", "4d", 0, 0.5, 0.25], ["P", "2b", 0, 0, 0.5], ["Se", "8i", 0.2183, 0.2183, 0.386]], "relaxed_in": "r²SCAN+rVV10", "starting_structure": "a calculated one from the Open Quantum Materials Database"}, "ground_state": {"method": "r²SCAN+rVV10", "program": "dft", "energy_above_hull_meV_per_atom": 41, "magnetic_order": "none"}, "notes_on_the_results": {"notes": ["A vibration at Γ is imaginary, at 26i cm⁻¹, so the crystal would distort. That vibration's kinetic energy is 68% Ag and 32% Se.", "ε∞ is 8.89. What follows is for the undistorted crystal, and leaves out any vibration that stays imaginary with the long wave's own field. By the others, 1/ε∞ − 1/ε₀, as a mean over directions, is 0.0243. The longitudinal polar modes that screen most lie between 8 and 49 meV. One mean stands for them only roughly. Of all this, only ε∞ counts as a value.", "Electrons, at Γ: the conductivity mass is 0.11, and α uses ⟨√m⟩² = 0.11. Summed over the polar modes, α is 0.22, and with a mean phonon of 21 meV the length √(ħ/2mω) is 40.6 Å. The polaron is bound by 4.5 meV, and its mass is 0.12. None of these numbers for the electrons counts as a value, since the crystal would distort.", "Holes, at a point near k = (0.58, 0, 0): the conductivity mass is 0.70, and α uses ⟨√m⟩² = 0.74. Summed over the polar modes, α is 0.56, and with a mean phonon of 21 meV the length √(ħ/2mω) is 15.8 Å. The polaron is bound by 11.7 meV, and its mass is 0.77. None of these numbers for the holes counts as a value, since the crystal would distort, and since in r²SCAN+rVV10 another valley at a point near k = (0.5, 0.5, 0.5), or a flat stretch of the band, lies within 0.05 eV of their edge, and the model leaves that out.", "With so narrow a calculated gap, ε∞ and a light band's mass can be far off, and the polarons' values with them.", "The remaining notes are on the crystal's structure and ground state.", "Another structure of this formula, one from the Materials Project in space group Pmn2_1, lies 26 meV per atom below the crystal."]}, "run_times": {"this_property": ["r²SCAN+rVV10 finite-difference Γ-point phonons with their ground state, 2 runs (8 atoms): 80 s (200 k-points) and 4.3 min (800 k-points) on 16 vCPUs (AMD EPYC).", "r²SCAN DFPT permittivity and Born charges with their ground state (8 atoms, 200 k-points, 600-point k-mesh for the density and further k-points of its own for the field's response): 61 s on 16 vCPUs (AMD EPYC).", "r²SCAN+rVV10 single point with band energies, 3 runs (8 atoms, 147 k-points): from 11 s (bands at 13 k-points) to 17 s (bands at 49 k-points) on 4 vCPUs (AMD EPYC), summing to 39 s.", "r²SCAN+rVV10 single point with band energies (8 atoms, 147 k-points, bands at 98 k-points): 12 s on 16 vCPUs (AMD EPYC).", "Together these used 1.9 vCPU-hours."]}}